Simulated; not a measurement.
{"formula": "CuV4O11", "space_group": "Cm", "property": "relaxed structure and formation energy", "method": {"name": "r²SCAN", "program": "dft", "known_error": "On oxides and halides in our tests, it missed measured formation enthalpies by 0.07 eV per atom and volumes by 1% on average. Its competing phases and elements may have used one too. Put on one zero, their energies agreed within 0.13 meV per atom in nine of ten, but about one magnetic run in fifty ended in another state."}, "notes": ["A learned potential took the relaxation's first steps, and DFT finished it. No distortion of lower symmetry was looked for, except any that an order of spins or orbitals brings, so the crystal may be unstable against one.", "The hull is built from a list of measured and predicted phases of these elements, in the same method. Most of those were relaxed by a learned potential and then loosely by DFT, which in a few left the potential's cell as it was.", "In our tests the cohesive energies of 22 transition metals missed by 0.4 eV per atom on average, and a compound carries its elements' errors in proportion.", "A label such as V1 counts that element's sites, in the structure's order.", "The formation energy is relative to fcc Cu, bcc V and O₂ molecules.", "Our list of phases has no other structure of this formula, so none was compared.", "The relaxed crystal is itself among the listed phases, one from the Materials Project.", "r²SCAN can choose the wrong magnetic order, or give one to a crystal that really has none."], "caution": "Some of these results are doubtful; see the notes after them.", "values": {"formation_energy_eV_per_atom": -2.243, "energy_above_hull_meV_per_atom": 35, "cohesive_energy_eV_per_atom": 5.61, "band_gap_eV": 1.05, "gap_is_direct": false, "least_direct_gap_eV": 1.07, "density_g_per_cm3": 4.01, "volume_Å3_per_atom": 11.48, "magnetic_order": "ferromagnetic", "kind_of_order_is_decided_in_this_method": false, "net_moment_μB_per_formula_unit": 1.0, "dimensions_of_bonding": 3, "is_polar": true, "nearest_neighbours_Å": {"V–O": 1.62, "Cu–O": 1.85}, "neighbours": {"Cu": "6 O (2 at 1.85 to 1.87 and 4 at 2.11 to 2.33 Å, the nearest two 172° apart) [CuO₆ octahedron, uneven bonds, angles 75 to 113°]", "V1": "6 O (2 at 1.65 to 1.66, 2 at 1.88 and 2 at 2.23 to 2.30 Å, the nearest two 103° apart) [VO₆ octahedron, uneven bonds, angles 70 to 107°]", "V2": "6 O (4 at 1.62 to 1.87 and 2 at 2.25 to 2.47 Å) [VO₆ octahedron, uneven bonds, angles 73 to 106°]", "V3": "6 O (5 at 1.62 to 2.04 and 1 at 2.52 Å) [VO₆ octahedron, uneven bonds, angles 74 to 105°]", "V4": "6 O at 1.63 to 2.22 Å [VO₆ octahedron, uneven bonds, angles 74 to 106°]", "O1": "2 V at 1.66 and 2.02 Å (178° apart)", "O2 and O11": "1 V at 1.63 to 1.65 Å and 1 Cu at 1.85 to 1.87 Å (V–O–Cu 139 to 159°)", "O3": "4 V (2 at 1.84, 1 at 2.30 and 1 at 2.47 Å, the nearest two 145° apart)", "O4": "2 V at 1.62 and 2.23 Å (121° apart)", "O5": "3 V (2 at 1.84 and 1 at 2.25 Å, the nearest two 146° apart)", "O6 and O7": "1 V at 1.62 to 1.69 Å and 2 Cu at 2.11 to 2.33 Å", "O8": "3 V (2 at 1.88 and 1 at 2.04 Å)", "O9": "2 V at 1.75 and 1.82 Å (123° apart)", "O10": "4 V (2 at 1.87, 1 at 2.22 and 1 at 2.52 Å, the nearest two 141° apart)"}, "shortest_distances_of_other_pairs_Å": {"V–V": 3.13, "Cu–V": 3.28, "Cu–Cu": 3.52}, "lowest_mixture_of_other_formulas": [{"formula": "CuV2O6", "space_group": "P-1", "share_of_atoms": 0.562, "formation_energy_eV_per_atom": -2.122, "structure_is_from": "the Materials Project"}, {"formula": "V2O5", "space_group": "P4/n", "share_of_atoms": 0.438, "formation_energy_eV_per_atom": -2.478, "structure_is_from": "our own calculations"}], "energy_above_that_mixture_meV_per_atom": 35}, "structure": {"cell": {"a": 15.098, "b": 3.519, "c": 7.192, "beta": 105.97}, "sites": [["Cu", "2a", 0, 0, 0], ["V", "2a", 0.1112, 0, 0.667], ["V", "2a", 0.3372, 0, 0.6906], ["V", "2a", 0.6725, 0, 0.3565], ["V", "2a", 0.8771, 0, 0.3373], ["O", "2a", 0.0049, 0, 0.5219], ["O", "2a", 0.0957, 0, 0.8857], ["O", "2a", 0.1893, 0, 0.4347], ["O", "2a", 0.2622, 0, 0.8146], ["O", "2a", 0.3767, 0, 0.4111], ["O", "2a", 0.4421, 0, 0.8529], ["O", "2a", 0.5734, 0, 0.1948], ["O", "2a", 0.6391, 0, 0.6125], ["O", "2a", 0.7538, 0, 0.2234], ["O", "2a", 0.828, 0, 0.601], ["O", "2a", 0.9155, 0, 0.147]], "relaxed_in": "r²SCAN", "before_relaxation": {"source": "a calculated one from the Materials Project", "space_group": "Cm", "cell": {"a": 15.179, "b": 3.603, "c": 7.379, "beta": 105.67}, "sites": [["Cu", "2a", 0, 0, 0], ["V", "2a", 0.1142, 0, 0.663], ["V", "2a", 0.3335, 0, 0.6742], ["V", "2a", 0.6712, 0, 0.3462], ["V", "2a", 0.8838, 0, 0.3437], ["O", "2a", 0.0028, 0, 0.5104], ["O", "2a", 0.091, 0, 0.8736], ["O", "2a", 0.1846, 0, 0.4251], ["O", "2a", 0.2524, 0, 0.7936], ["O", "2a", 0.3735, 0, 0.412], ["O", "2a", 0.4356, 0, 0.843], ["O", "2a", 0.5715, 0, 0.178], ["O", "2a", 0.6342, 0, 0.6014], ["O", "2a", 0.7544, 0, 0.2233], ["O", "2a", 0.8243, 0, 0.5925], ["O", "2a", 0.9157, 0, 0.1442]]}}, "notes_on_the_results": {"notes": ["Through its 6 O, Cu shares edges with 2 Cu, and corners with 6 V. Through their 6 O, V1 and V4 each share edges with 3 V, and corners with 1 Cu and 3 V (V–O–V 139 to 178°). Through their 6 O, V2 and V3 each share edges with 5 V, and corners with 2 Cu and 2 V (V–O–V 141 to 145°).", "The V₂O₅ in the mixture lies 12 meV per atom below a measured form, which is in space group Pmmn (COD 2020756).", "The magnetic order is undecided, since the lowest states are too close to rank with confidence.", "The band gap is indirect, from the zone-boundary point k = (1, 0, −0.5) to the zone-boundary point k = (1, 0, 0). Both edges of the gap belong to the minority spin. The least direct gap within one spin lies at the zone-boundary point k = (1, 0, 0). Here k is in the reciprocal axes of the conventional cell.", "Without a U, the gap in r²SCAN of a compound with moments on an open d shell can be several times too narrow."]}, "run_times": {"relaxation_and_ground_state": ["The learned potential PET-OMat, first guess at the structure, which DFT may not use (16 atoms): 11 s on 4 vCPUs (Intel Xeon).", "r²SCAN single point, 6 runs (16 atoms): from 11 s (60 k-points, light settings) to 58 s (240 k-points, spin-polarised) on 4 vCPUs, summing to 2.7 min.", "r²SCAN single point, 12 runs (spin-polarised): from 8 s (16 atoms, 144 k-points, light settings) to 3.3 min (64 atoms, 72 k-points) on 16 vCPUs (AMD EPYC), summing to 9.3 min.", "r²SCAN relaxation (16 atoms, 60 k-points, spin-polarised, 13 steps): 1.9 min on 4 vCPUs (Intel Xeon 6975P-C).", "r²SCAN single point with band energies, 2 runs (16 atoms, 288 k-points, spin-polarised): 22 s (bands at 10 k-points) and 29 s (bands at 87 k-points) on 16 vCPUs (AMD EPYC).", "Together these used 3.0 vCPU-hours."]}}